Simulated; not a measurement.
{"formula": "NaCuZrTeSe2", "space_group": "Cmcm", "property": "relaxed structure and formation energy", "method": {"name": "r²SCAN", "program": "dft", "known_error": "On compounds other than oxides and halides in our tests, it missed measured formation enthalpies by 0.06 eV per atom and volumes by 1.6% on average. Its competing phases and elements may have used any of our builds. Put on one zero, their energies agreed within 0.13 meV per atom in nine of ten, but about one magnetic run in fifty ended in another state."}, "notes": ["A learned potential took the relaxation's first steps, and DFT finished it. No distortion of lower symmetry was looked for, except any that an order of spins or orbitals brings, so the crystal may be unstable against one.", "The values with spin–orbit coupling rest on a further run, with no atom moved. All the others leave it out.", "The hull is built from a list of measured and predicted phases of these elements, in the same method. Most of those were relaxed by a learned potential and then loosely by DFT, which in a few left the potential's cell as it was.", "In our tests the cohesive energies of 22 transition metals missed by 0.4 eV per atom on average, and a compound carries its elements' errors in proportion.", "Our list of phases has no other structure of this formula, so none was compared.", "r²SCAN puts Cu's and Ag's filled d levels too high, so such a compound's gap is typically 0.6 to 1.1 eV too narrow, and can close."], "caution": "Some of these results are doubtful; see the notes after them.", "structure": {"cell": {"a": 3.901, "b": 14.154, "c": 10.562}, "sites": [["Na", "4c", 0, 0.2184, 0.25], ["Cu", "4c", 0, 0.5238, 0.25], ["Zr", "4a", 0, 0, 0], ["Te", "4c", 0, 0.9039, 0.25], ["Se", "8f", 0, 0.3763, 0.5662]], "relaxed_in": "r²SCAN", "before_relaxation": {"source": "a calculated one from the Open Quantum Materials Database", "space_group": "Cmcm", "cell": {"a": 3.879, "b": 14.216, "c": 10.521}, "sites": [["Na", "4c", 0, 0.2177, 0.25], ["Cu", "4c", 0, 0.5252, 0.25], ["Zr", "4a", 0, 0, 0], ["Te", "4c", 0, 0.9025, 0.25], ["Se", "8f", 0, 0.3741, 0.5641]]}}, "values": {"formation_energy_eV_per_atom": -1.118, "energy_above_hull_meV_per_atom": 18, "cohesive_energy_eV_per_atom": 4.12, "band_gap_eV": 0.0, "states_at_fermi_level_per_eV_per_atom": 0.05, "unenhanced_sommerfeld_coefficient_mJ_per_K2_per_mol_of_atoms": 0.11, "density_g_per_cm3": 5.28, "volume_Å3_per_atom": 24.3, "magnetic_order": "none", "formation_energy_with_spin_orbit_eV_per_atom": -1.115, "band_gap_with_spin_orbit_eV": 0.0, "states_at_fermi_level_with_spin_orbit_per_eV_per_atom": 0.07, "dimensions_of_bonding": 3, "is_polar": false, "nearest_neighbours_Å": {"Cu–Se": 2.4, "Cu–Te": 2.59, "Zr–Se": 2.71, "Na–Se": 3.06}, "neighbours": {"Na": "4 Se at 3.06 Å and 2 Te at 3.27 Å [NaSe₄Te₂ trigonal prism]", "Cu": "2 Se at 2.40 Å, 2 Te at 2.59 Å and 4 Zr at 3.30 Å [CuSe₂Te₂ tetrahedron, angles 98 to 113°]", "Zr": "4 Se at 2.71 Å, 2 Te at 2.97 Å and 4 Cu at 3.30 Å [ZrSe₄Te₂ octahedron, angles 86 to 94°]", "Te": "2 Cu at 2.59 Å (98° apart), 2 Zr at 2.97 Å and 2 Na at 3.27 Å", "Se": "1 Cu at 2.40 Å, 2 Zr at 2.71 Å and 2 Na at 3.06 Å"}, "shortest_distances_of_other_pairs_Å": {"Na–Cu": 3.37, "Na–Na": 3.9, "Cu–Cu": 3.9, "Zr–Zr": 3.9}, "lowest_mixture_of_other_formulas": [{"formula": "Cu2ZrTe3", "space_group": "C2/m", "share_of_atoms": 0.333, "formation_energy_eV_per_atom": -0.607, "structure_is_from": "the Materials Project"}, {"formula": "Na2ZrSe3", "space_group": "C2/m", "share_of_atoms": 0.333, "formation_energy_eV_per_atom": -1.549, "structure_is_from": "the Materials Project"}, {"formula": "NaCuZrSe3", "space_group": "Pnma", "share_of_atoms": 0.333, "formation_energy_eV_per_atom": -1.252, "structure_is_from": "the Materials Project"}], "energy_above_that_mixture_meV_per_atom": 18}, "notes_on_the_results": {"notes": ["The states at the Fermi level are averaged over about 0.1 eV. Its bands overlap so little that this average may be what gives it most of them, so they and the Sommerfeld coefficient are only rough.", "Through its 2 Te and 4 Se, Na shares faces with 2 Na, edges with 3 Cu and 2 Zr, and corners with 2 Cu and 8 Zr. Through its 2 Te and 2 Se, Cu shares edges with 3 Na and 4 Zr, and corners with 2 Na and 2 Cu (Cu–Te–Cu 98°). Through its 2 Te and 4 Se, Zr shares edges with 2 Na, 4 Cu and 2 Zr, and corners with 8 Na and 2 Zr (Zr–Te–Zr 126°).", "The formation energy is relative to bcc Na, fcc Cu, ω-Zr (lower in r²SCAN than its usual form), trigonal Te and trigonal Se.", "No lower state came from starting with parallel spins.", "Any gap is under 0.05 eV, as the valence and conduction bands touch or nearly do.", "With spin–orbit coupling it has no gap, as the valence and conduction bands touch. Without it there is none, as they touch."]}, "run_times": {"relaxation_and_ground_state": ["The learned potential PET-MAD, first guess at the structure, which DFT may not use (12 atoms): 10 s on 4 vCPUs (AMD EPYC).", "r²SCAN single point, 4 runs (12 atoms): from 21 s (120 k-points, light settings) to 38 s (120 k-points, spin-polarised, light settings) on 4 vCPUs (Intel Xeon), summing to 1.9 min.", "r²SCAN single point (12 atoms, 320 k-points): 16 s on 16 vCPUs (Intel Xeon).", "r²SCAN relaxation (12 atoms, 144 k-points, 6 steps): 23 s on 16 vCPUs (Intel Xeon).", "r²SCAN single point with band energies, 2 runs (12 atoms, 160 k-points): 26 s (bands at 160 k-points) and 53 s (bands at 472 k-points) on 16 vCPUs (Intel Xeon).", "r²SCAN single point with band energies (12 atoms, 160 k-points, bands at 8 k-points): 31 s on 4 vCPUs (Intel Xeon).", "r²SCAN single point with density of states (12 atoms, 80 k-points, 640-point k-mesh for the density of states): 12 s on 16 vCPUs (AMD EPYC).", "r²SCAN+SOC single point with density of states (12 atoms, 80 k-points, 640-point k-mesh for the density of states): 75 s on 16 vCPUs (Intel Xeon).", "r²SCAN+SOC single point with band energies (12 atoms, 80 k-points, bands at 9 k-points): 23 s on 16 vCPUs (Intel Xeon).", "Together these used 71 vCPU-minutes."]}}